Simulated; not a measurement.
{"material": "amorphous Si₀.₉Sc₀.₁O₁.₉₅ on InAlAs₂", "family": "amorphous insulators on silicon, germanium and other cubic channels", "design": {"channel": "InAlAs2", "host": "Si", "guest": "Sc", "share": 0.1, "nitrogen": 0}, "what": "one cell of amorphous Si₀.₉Sc₀.₁O₁.₉₅", "formula": "Sc4O76Si35", "method": "Quenched from the melt with the learned potential PET-MAD, which also gave the vibrations, and relaxed with its cell in r²SCAN (our DFT code). The gap with vibrations is from one snapshot, so its difference from the gap at rest is noisy. A gap is at Γ. It passes over one filled level for every 20 anions, and up to as many empty ones that are spread over fewer than ten atoms. The optical permittivity is from r²SCAN in VASP.", "check_against_measurements": {"summary": "This method failed its check, against internal photoemission from one group on 12 channels and photoemission from seven groups on silicon. Between channels, a change in the insulator's conduction edge over the channel's valence edge was 0.68 eV off (root mean square), where 0.5 was allowed and predicting no change gives 0.70. A change of insulator was 0.69 eV off for electrons, against 0.64, and 0.87 for holes, against 0.92. Without silica, both were about twice as far off as predicting no change. Against internal photoemission, the conduction edges of insulators other than silica lay 0.5 eV too low on silicon, on average, and 0.5 eV too high on germanium. Barriers for holes were 0.7 eV too high on average, and Al₂O₃'s and HfO₂'s on silicon 0.9 to 2.3 eV too high. Nine of the alloy channels weren't compared, SiGe among them. The channel's gap, which the barrier for electrons subtracts, is unchecked, as are the density, the permittivity and the bonds.", "properties": {}}, "caveats": ["By our own rule, a cell is partly crystallised if its cations' strongest Bragg peak is over half a perfect crystal's. Glassy ones have 0.15 to 0.4 of it, and some lie between.", "The hybrid's gaps of these glasses can miss those of real films by about 2 eV either way. Silica's is 9.9 eV against a measured 8.9 (Afanas'ev and Stesmans, 2000)."], "quench_ps": 13.8, "partly_crystallised": false, "density_g_cm3": 2.362, "optical_permittivity_zz": 2.296, "gap_ev": {"r2scan": 5.783, "hse06": 6.64, "dielectric_dependent_pbe0": 9.302, "dielectric_dependent_pbe0_with_vibrations": 9.036}, "cations": {"Sc": {"anions_around": 6.0, "median_bond_angstrom": 2.147}, "Si": {"anions_around": 4.029, "median_bond_angstrom": 1.623}}, "largest_force_left_ev_angstrom": 0.032, "structure_from_learned_potential": {"lattice_angstrom": [[11.887, 0.0, 0.0], [0.0, 11.887, 0.0], [0.0, 0.0, 11.887]], "sites_fractional": [["Si", 0.9651, 0.576, 0.5726], ["O", 0.481, 0.1801, 0.9771], ["O", 0.9046, 0.7465, 0.3365], ["O", 0.4654, 0.627, 0.562], ["O", 0.3226, 0.4675, 0.5261], ["O", 0.802, 0.8, 0.752], ["Si", 0.1473, 0.7602, 0.5207], ["Sc", 0.7065, 0.2774, 0.2137], ["O", 0.0088, 0.3053, 0.7007], ["Si", 0.7709, 0.2279, 0.4958], ["O", 0.3241, 0.5563, 0.9317], ["O", 0.0502, 0.2538, 0.4774], ["Si", 0.3512, 0.2158, 0.9849], ["Si", 0.4679, 0.8821, 0.7893], ["O", 0.385, 0.0977, 0.2894], ["O", 0.7398, 0.4035, 0.8998], ["O", 0.677, 0.6109, 0.8372], ["Si", 0.2549, 0.8551, 0.9182], ["O", 0.8468, 0.1697, 0.7541], ["O", 0.3473, 0.9773, 0.535], ["Si", 0.4666, 0.4353, 0.237], ["Si", 0.8736, 0.7479, 0.9797], ["O", 0.5606, 0.926, 0.2129], ["O", 0.0689, 0.8543, 0.2003], ["Si", 0.8004, 0.3148, 0.9856], ["Si", 0.2483, 0.6048, 0.8315], ["O", 0.9213, 0.6382, 0.9134], ["O", 0.7035, 0.2677, 0.3867], ["O", 0.9569, 0.8548, 0.953], ["O", 0.7588, 0.9399, 0.1387], ["O", 0.5376, 0.0557, 0.4734], ["O", 0.8048, 0.5661, 0.2618], ["O", 0.3066, 0.214, 0.1125], ["O", 0.4791, 0.3036, 0.466], ["Si", 0.2203, 0.9961, 0.5778], ["Si", 0.3352, 0.5889, 0.5793], ["O", 0.2032, 0.0318, 0.1555], ["O", 0.1116, 0.7989, 0.3977], ["O", 0.2922, 0.8642, 0.2602], ["Si", 0.3606, 0.3629, 0.4485], ["Si", 0.4063, 0.46, 0.981], ["O", 0.8567, 0.3248, 0.5384], ["Si", 0.2732, 0.1323, 0.2178], ["O", 0.7042, 0.214, 0.0091], ["O", 0.3007, 0.5776, 0.7108], ["O", 0.8424, 0.112, 0.4727], ["Si", 0.6065, 0.1412, 0.9423], ["Sc", 0.527, 0.1853, 0.3643], ["O", 0.0316, 0.461, 0.5458], ["O", 0.7296, 0.0019, 0.7017], ["Sc", 0.4353, 0.9011, 0.3261], ["Si", 0.5827, 0.6681, 0.3004], ["Si", 0.1774, 0.0833, 0.8234], ["Si", 0.6824, 0.745, 0.8043], ["O", 0.9177, 0.2844, 0.92], ["Si", 0.6632, 0.5121, 0.9278], ["O", 0.6305, 0.7317, 0.6732], ["O", 0.4959, 0.9865, 0.7026], ["Si", 0.9572, 0.2295, 0.802], ["Si", 0.8433, 0.9812, 0.4371], ["Si", 0.0163, 0.8764, 0.8326], ["O", 0.4143, 0.4701, 0.1154], ["Si", 0.0024, 0.6282, 0.8057], ["O", 0.1462, 0.9415, 0.8632], ["O", 0.6565, 0.1195, 0.2409], ["O", 0.0473, 0.6824, 0.5656], ["O", 0.0585, 0.1429, 0.836], ["O", 0.4768, 0.743, 0.324], ["O", 0.9551, 0.9563, 0.363], ["O", 0.5732, 0.8244, 0.8567], ["O", 0.8637, 0.7065, 0.1078], ["O", 0.6846, 0.6828, 0.3943], ["O", 0.3465, 0.344, 0.94], ["O", 0.6281, 0.1699, 0.8103], ["O", 0.1622, 0.8741, 0.5965], ["O", 0.5468, 0.5369, 0.2828], ["Si", 0.8157, 0.6483, 0.3734], ["O", 0.3708, 0.9162, 0.8813], ["O", 0.532, 0.4748, 0.9306], ["Si", 0.1973, 0.8969, 0.1723], ["O", 0.1182, 0.5614, 0.8337], ["O", 0.5446, 0.3229, 0.2264], ["O", 0.1778, 0.1923, 0.297], ["O", 0.7336, 0.9494, 0.3633], ["O", 0.2282, 0.8447, 0.0475], ["O", 0.9498, 0.9546, 0.7449], ["O", 0.8614, 0.5888, 0.4864], ["O", 0.2203, 0.0641, 0.6974], ["O", 0.4203, 0.7853, 0.7058], ["O", 0.6884, 0.2007, 0.602], ["O", 0.6501, 0.7068, 0.1808], ["O", 0.2702, 0.1356, 0.9049], ["O", 0.2671, 0.2681, 0.4798], ["Si", 0.1639, 0.1965, 0.4319], ["Si", 0.8307, 0.9136, 0.6836], ["O", 0.042, 0.7571, 0.7769], ["O", 0.8211, 0.3479, 0.1141], ["O", 0.5172, 0.849, 0.5224], ["O", 0.1586, 0.0694, 0.4835], ["Si", 0.7198, 0.1377, 0.7171], ["O", 0.9305, 0.5726, 0.705], ["Si", 0.5133, 0.7429, 0.611], ["Si", 0.6829, 0.9861, 0.2409], ["Si", 0.0064, 0.8371, 0.3211], ["Sc", 0.6376, 0.8749, 0.051], ["O", 0.7086, 0.5481, 0.0516], ["O", 0.6133, 0.0109, 0.9674], ["O", 0.2603, 0.6863, 0.5202], ["O", 0.8508, 0.9017, 0.5498], ["Si", 0.9886, 0.3336, 0.567], ["O", 0.7443, 0.7775, 0.9455], ["O", 0.2452, 0.7393, 0.8546], ["Si", 0.7597, 0.627, 0.1479], ["Si", 0.4816, 0.9764, 0.5649], ["O", 0.3594, 0.4093, 0.3182]]}, "structure_after_r2scan": {"lattice_angstrom": [[11.811, -0.19, -0.006], [-0.19, 12.028, 0.152], [-0.006, 0.152, 11.775]], "sites_fractional": [["Si", 0.9622, 0.5747, 0.577], ["O", 0.4844, 0.1882, 0.9714], ["O", 0.8997, 0.7465, 0.3398], ["O", 0.4606, 0.6319, 0.5645], ["O", 0.3248, 0.4668, 0.5258], ["O", 0.8043, 0.7978, 0.7507], ["Si", 0.1464, 0.7609, 0.5225], ["Sc", 0.7083, 0.2785, 0.2075], ["O", 0.0196, 0.3014, 0.6971], ["Si", 0.7772, 0.2235, 0.4907], ["O", 0.3276, 0.5547, 0.928], ["O", 0.056, 0.2635, 0.4709], ["Si", 0.3533, 0.2161, 0.9831], ["Si", 0.4692, 0.8826, 0.7898], ["O", 0.3871, 0.0973, 0.2927], ["O", 0.745, 0.4109, 0.8986], ["O", 0.674, 0.614, 0.8369], ["Si", 0.2561, 0.8536, 0.9198], ["O", 0.8534, 0.1646, 0.7502], ["O", 0.3454, 0.9883, 0.5348], ["Si", 0.4662, 0.4334, 0.2362], ["Si", 0.8718, 0.7466, 0.9815], ["O", 0.5603, 0.9245, 0.2099], ["O", 0.0669, 0.8511, 0.1989], ["Si", 0.8051, 0.3184, 0.9807], ["Si", 0.2453, 0.6056, 0.8335], ["O", 0.9158, 0.6377, 0.9182], ["O", 0.7085, 0.265, 0.3816], ["O", 0.9581, 0.8525, 0.9535], ["O", 0.7591, 0.9477, 0.1355], ["O", 0.5426, 0.0575, 0.4707], ["O", 0.797, 0.5656, 0.2673], ["O", 0.3122, 0.2113, 0.1127], ["O", 0.4837, 0.3063, 0.4682], ["Si", 0.2179, 0.9976, 0.5796], ["Si", 0.3295, 0.5883, 0.577], ["O", 0.204, 0.0296, 0.1601], ["O", 0.1073, 0.806, 0.4014], ["O", 0.2909, 0.8622, 0.2655], ["Si", 0.3639, 0.3618, 0.4528], ["Si", 0.4056, 0.4572, 0.978], ["O", 0.8613, 0.3209, 0.5371], ["Si", 0.2757, 0.1302, 0.2201], ["O", 0.7071, 0.2164, 0.0053], ["O", 0.2889, 0.5797, 0.7084], ["O", 0.8508, 0.1139, 0.4643], ["Si", 0.6072, 0.1427, 0.9401], ["Sc", 0.5278, 0.1894, 0.3644], ["O", 0.0308, 0.4654, 0.5469], ["O", 0.733, 0.9967, 0.7062], ["Sc", 0.4379, 0.8961, 0.3279], ["Si", 0.5782, 0.6668, 0.3022], ["Si", 0.178, 0.0812, 0.8257], ["Si", 0.6811, 0.7474, 0.8052], ["O", 0.9199, 0.2865, 0.9131], ["Si", 0.6637, 0.5121, 0.9273], ["O", 0.6264, 0.7415, 0.6725], ["O", 0.4992, 0.986, 0.7003], ["Si", 0.963, 0.2269, 0.8003], ["Si", 0.8448, 0.9842, 0.4317], ["Si", 0.0179, 0.8729, 0.8314], ["O", 0.4135, 0.4679, 0.1135], ["Si", 0.999, 0.627, 0.8112], ["O", 0.148, 0.9384, 0.864], ["O", 0.6524, 0.1218, 0.2345], ["O", 0.0441, 0.683, 0.5699], ["O", 0.0604, 0.1401, 0.8403], ["O", 0.4739, 0.7399, 0.3252], ["O", 0.9536, 0.9568, 0.3552], ["O", 0.5738, 0.8255, 0.8583], ["O", 0.8607, 0.7066, 0.1118], ["O", 0.6798, 0.6815, 0.3979], ["O", 0.3424, 0.3431, 0.9376], ["O", 0.6334, 0.1665, 0.8062], ["O", 0.1671, 0.8715, 0.5996], ["O", 0.5419, 0.5366, 0.2857], ["Si", 0.8103, 0.6468, 0.3781], ["O", 0.3729, 0.9163, 0.8811], ["O", 0.5329, 0.468, 0.9282], ["Si", 0.1976, 0.8956, 0.1751], ["O", 0.1136, 0.5622, 0.8433], ["O", 0.5471, 0.3267, 0.2252], ["O", 0.1825, 0.1905, 0.2985], ["O", 0.7312, 0.9552, 0.3608], ["O", 0.2311, 0.8465, 0.0507], ["O", 0.9559, 0.9522, 0.7409], ["O", 0.856, 0.5862, 0.4919], ["O", 0.2199, 0.0634, 0.6991], ["O", 0.4167, 0.7868, 0.7085], ["O", 0.6936, 0.1894, 0.5962], ["O", 0.6466, 0.7061, 0.1808], ["O", 0.2736, 0.1316, 0.9064], ["O", 0.2721, 0.2628, 0.4867], ["Si", 0.1653, 0.197, 0.4338], ["Si", 0.8335, 0.9129, 0.6822], ["O", 0.0416, 0.7551, 0.7791], ["O", 0.8273, 0.3503, 0.1098], ["O", 0.5056, 0.8532, 0.519], ["O", 0.15, 0.0712, 0.4889], ["Si", 0.725, 0.1309, 0.7154], ["O", 0.9279, 0.568, 0.7109], ["Si", 0.5073, 0.7478, 0.6115], ["Si", 0.6813, 0.9914, 0.2364], ["Si", 0.0027, 0.8381, 0.3208], ["Sc", 0.6382, 0.8765, 0.0495], ["O", 0.703, 0.547, 0.0548], ["O", 0.6058, 0.0137, 0.9691], ["O", 0.2557, 0.6843, 0.5146], ["O", 0.85, 0.9055, 0.5469], ["Si", 0.9942, 0.3354, 0.5641], ["O", 0.7431, 0.7778, 0.9465], ["O", 0.2455, 0.7377, 0.8609], ["Si", 0.7538, 0.6263, 0.1507], ["Si", 0.4798, 0.9805, 0.5625], ["O", 0.3586, 0.4024, 0.3186]]}, "run_times": ["r²SCAN and HSE06 on the channel's crystal in our DFT code (8 atoms): 322 s on 16 vCPUs (Intel Xeon).", "melt, quench and vibrations of the glass with PET-MAD, 6 runs (115 atoms): 929 to 3,135 s each on 4 vCPUs (AMD EPYC, Intel Xeon).", "r²SCAN relaxation of the glass in our DFT code, 6 runs (115 atoms): 183 to 496 s each on 16 vCPUs (AMD EPYC, Intel Xeon).", "levels of the glass in our DFT code, once with HSE06 and twice with dielectric-dependent PBE0, 6 runs (115 atoms): 244 to 432 s each on 16 vCPUs (AMD EPYC, Intel Xeon).", "melt and quench of the insulator on the channel with PET-MAD, 10 runs (262 atoms): 617 to 1,680 s each on 16 vCPUs (AMD EPYC, Intel Xeon).", "r²SCAN relaxation of the stack in our DFT code, 10 runs (262 atoms): 230 to 549 s each on 16 vCPUs (AMD EPYC, Intel Xeon)."]}